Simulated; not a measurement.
{"formula": "Co2CrIn", "space_group": "Fm-3m", "property": "magnetic ground state among collinear orders", "method": {"name": "r²SCAN", "program": "dft", "known_error": "On metals of V to Ni other than oxides and halides in our tests, it told rightly whether a magnet has a net moment or is an antiferromagnet in 82 of 96, made strong magnets' net moments 14% too large on average, and gave moments to 13 of 22 that have no magnetic order. Its competing phases and elements may have used one too. Put on one zero, their energies agreed within 0.13 meV per atom in nine of ten, but about one magnetic run in fifty ended in another state."}, "notes": ["The moments are spins alone, and a site's is that within a sphere whose radius is about 0.4 of its atom's shortest bond.", "r²SCAN puts the magnetic metals Cr, Fe and Co too low in energy beside many of their compounds, so one that has been made can seem unstable, most of all where that element is among its competing phases.", "r²SCAN can give a metal moments that are too large, or that the real one lacks, and can choose the wrong order."], "caution": "Some of these results are doubtful; see the notes after them.", "structure": {"cell": {"a": 6.023}, "sites": [["Co", "8c", 0.25, 0.25, 0.25], ["Cr", "4a", 0, 0, 0], ["In", "4b", 0.5, 0.5, 0.5]], "relaxed_in": "r²SCAN", "starting_structure": "a calculated one from the Materials Project"}, "values": {"magnetic_order": "antiferromagnetic", "kind_of_order_is_decided_in_this_method": true, "net_moment_μB_per_formula_unit": 0.0, "site_moments_μB": {"Co": [1.31, -1.31], "Cr": [2.72, -2.72]}, "list_of_orders": [{"order": "the ground state's order (spins opposed in 1/4 of the Co–Cr pairs at 2.57 Å and half of the Co–Co pairs at 2.97 Å)", "energy_meV_per_magnetic_atom": -30}, {"order": "spins opposed in half of the Co–Cr pairs at 2.57 Å and 1/3 of the Co–Co pairs at 2.97 Å", "energy_meV_per_magnetic_atom": -13.5}, {"order": "spins opposed in half of the Co–Cr pairs at 2.57 Å and 2/3 of the Co–Co pairs at 2.97 Å", "energy_meV_per_magnetic_atom": -0.3}, {"order": "parallel spins (0.8 μB on Co and 2.1 μB on Cr)", "energy_meV_per_magnetic_atom": 0}, {"order": "Co opposed to Cr (spins opposed in all of the Co–Cr pairs at 2.57 Å and none of the Co–Co pairs at 2.97 Å)", "energy_meV_per_magnetic_atom": 74}]}, "measured": ["Measured: saturation moment per atom 0.295 μB (at 4.2 or 5 K).", "Measured: saturation moment per atom 0.275 μB (Heusler)."], "ground_state": {"method": "r²SCAN", "program": "dft", "energy_above_hull_meV_per_atom": 209}, "notes_on_the_results": {"notes": ["By their coarse meshes of k-points, the list's energies can be several meV off.", "Spins are opposed in 1/4 of the Co–Cr pairs at 2.61 Å and in half of the Co–Co pairs at 3.01 Å.", "This is the lowest state found from nine collinear starts. The list's distances and energies, per Co or Cr atom, are from rougher runs with fewer k-points, on the structure relaxed from parallel spins. With the two compared states relaxed and with the full k-points, this state lies 50 meV per Co or Cr atom below parallel spins. The list leaves out further states, from +67 up.", "In its magnetic order, a distortion strains the crystal by up to 1.0% and shifts atoms by up to 0.04 Å, which is averaged out in the structure that is given."]}}